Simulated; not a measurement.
{"formula": "Cu2ZnGeSe2S2", "space_group": "Fmm2", "property": "Pockels effect", "method": {"name": "r²SCAN perturbation theory for χ⁽²⁾, the Raman tensors, the Born charges and the vibrations at Γ, in a clamped cell at 0 K and at low optical frequency", "program": "The DFT code, with our own scripts for combining those by Veithen, Gonze and Ghosez's formula", "known_error": "The error of these figures isn't known, since our tests against measurement counted no such run."}, "notes": ["Copper's filled 3d levels lie too high in r²SCAN, which often makes the gap far too narrow, so the electrons' response may be several times too large.", "The remaining notes are on the crystal's structure and ground state.", "r²SCAN puts Cu's and Ag's filled d levels too high, so such a compound's gap is typically 0.6 to 1.1 eV too narrow, and can close."], "caution": "Some of these results are doubtful; see the notes after them.", "structure": {"cell": {"a": 7.619, "b": 7.723, "c": 10.919}, "sites": [["Cu", "8b", 0.25, 0.25, 0], ["Zn", "4a", 0, 0, 0.2289], ["Ge", "4a", 0, 0, 0.7338], ["Se", "8c", 0, 0.2466, 0.8647], ["S", "8d", 0.2404, 0, 0.6087]], "relaxed_in": "r²SCAN", "starting_structure": "a calculated one from the Materials Project"}, "values": {"largest_r_pm_per_V": null, "largest_n3r_pm_per_V": null, "largest_n3r_over_the_permittivity_along_the_field_pm_per_V": null}, "ground_state": {"method": "r²SCAN", "program": "dft", "energy_above_hull_meV_per_atom": 16, "magnetic_order": "none"}, "notes_on_the_results": {"notes": ["This run failed a check, so its figures are only in these notes, as calculated, and aren't given as values. In r²SCAN the least direct gap is only 0.40 eV, under our limit of 0.7 eV, below which a response of third order depends strongly on the gap, and may not be converged.", "The electrons' response keeps r²SCAN's own gap, which is about 0.4 eV on its k-mesh, though a mesh can miss the band edges. The cell is clamped, as above its acoustic resonances, so the part that a piezoelectric strain adds is left out.", "r in pm/V, with its electrons' and its ions' parts in brackets, and x, y and z along a, b and c: r₂₃ = −6.78 (−6.98, +0.20), r₄₂ = −6.66 (−6.48, −0.17), r₁₃ = +6.03 (+5.45, +0.58), r₅₁ = +5.82 (+4.88, +0.94), r₃₃ = −1.14 (−0.84, −0.30), and symmetry gives the rest.", "The largest coefficient for any polarisation of the light and direction of the field is 7.96 pm/V, for light polarised at θ = 54° from z and φ = 90° from x, and a field at θ = 53° from z and φ = 90° from x. The clamped permittivity along that field is 12.1.", "Of that coefficient, taken as positive, the electrons give +7.85 pm/V and the ions +0.11. The ions' largest parts come from the vibrations at 337 cm⁻¹ (+0.77 pm/V, with its kinetic energy 74% on S and 24% on Ge) and 241 cm⁻¹ (−0.76 pm/V, with 51% on Se, 27% on Ge and 18% on S).", "The electrons' refractive index n at low frequency is 3.037 for light polarised along a, 3.094 along b and 3.209 along c. A field E changes the refractive index n by −n³rE/2.", "The product n³r reaches 245 pm/V, for about the same light and field as r.", "The ratio of n³r to the clamped permittivity along the field reaches 20.3 pm/V, for about the same light and field as r.", "The remaining notes are on the crystal's structure and ground state.", "Another structure of this formula, one from the Materials Project in space group Pmn2_1, lies 9 meV per atom below the crystal."]}, "run_times": {"this_property": ["r²SCAN DFPT Raman tensors and χ⁽²⁾ with their ground state (8 atoms, 5×5×5 k-mesh, 8×8×8 k-mesh for the density and further k-points of its own for the field's response): 7.5 min on 16 vCPUs (AMD EPYC).", "r²SCAN DFPT Γ-point phonons, permittivity and Born charges with their ground state (8 atoms, 245 k-points, further k-points of its own for the field's response): 1.8 min on 16 vCPUs (AMD EPYC).", "Together these used 2.5 vCPU-hours."]}}